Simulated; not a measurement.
{"formula": "Bi2S3", "space_group": "Pnma", "property": "point defect", "of": {"defect": "Mg on Bi's site", "site": ["Bi", "4c", 0.3393, 0.25, 0.9672]}, "method": {"name": "HSE06 supercell at one k-point, with the atoms held where r²SCAN+rVV10 left them after a search in PBEsol, and corrected for its size", "program": "VASP 6.6.1, with our DFT code for the band gap and the permittivities, and pydefect 0.10.1 for the correction", "known_error": "Only two deep acceptors' levels were checked, which were 0.06 and 0.13 eV deeper than measured."}, "notes": ["The remaining notes are on the crystal's structure and ground state.", "Without spin–orbit coupling, the gap in r²SCAN+rVV10 of a compound of Pb, Bi or Po can be far wider than the real one, as it is in PbTe and Bi₂Te₃.", "With spin–orbit coupling a gap in r²SCAN+rVV10 is usually too narrow, so it needn't be nearer the real one than the gap without."], "caution": "Some of these results are doubtful; see the notes after them.", "structure": {"cell": {"a": 11.361, "b": 3.987, "c": 11.076}, "sites": [["Bi", "4c", 0.0133, 0.25, 0.1743], ["Bi", "4c", 0.3393, 0.25, 0.9672], ["S", "4c", 0.0491, 0.25, 0.6286], ["S", "4c", 0.2141, 0.25, 0.3067], ["S", "4c", 0.3784, 0.25, 0.5572]], "relaxed_in": "r²SCAN+rVV10", "starting_structure": "a measured one from the Crystallography Open Database"}, "values": {"host_band_gap_eV": 1.99, "stable_charges": [1, -1], "transition_levels": [{"charges": "+1/-1", "above_valence_band_eV": 0.74, "below_conduction_band_eV": 1.24}]}, "ground_state": {"method": "r²SCAN+rVV10", "program": "our DFT code", "energy_above_hull_meV_per_atom": 0, "magnetic_order": "none"}, "notes_on_the_results": {"notes": ["Charges from +1 to −1 were calculated, in a supercell of 60 atoms whose images lie 11.1 Å apart. There, at one mean-value k-point, away from Γ, VASP relaxed nine defect structures with PBEsol, and then, with r²SCAN+rVV10, the best at each charge that the defect held. A relaxation stops, often at its first step in the second functional, once it is predicted to gain under 4 meV more in the first or 8 meV in the second, and that gain is counted. One that runs out of steps may have up to 50 meV left. The size correction (after Kumagai and Oba) uses a static permittivity of 19 to 95 by axis. Of two sites it is on the one that is lowest at a charge of −1, by 0.03 eV in PBEsol. Its other charges were started only there, and on another site its levels may differ.", "VASP then ran HSE06 on two of the defect's structures and on the perfect cell, with the atoms held. Those are the states that were stable in r²SCAN or might become so, and the hybrid hasn't tested any other charge. The valence-band top is the perfect cell's highest level, moved by r²SCAN's step from its k-point to the true top, and the gap of 2.0 eV is HSE06's by our DFT code. These values leave out spin–orbit coupling, which narrows the ground state's gap by 0.47 eV.", "As the Fermi level rises through the gap, the defect's charge goes from +1 to −1. (+1/−1) lies 0.74 eV above the valence-band top and 1.24 eV below the conduction-band bottom. It takes more than one electron at once (negative U), and there the charge 0 lies 0.73 eV higher by a hydrogen-like estimate.", "Counting from the valence-band top, the study from r²SCAN+rVV10's energies, in the same gap, has (+1/−1) at 0.64 eV.", "At a charge of −1, it has 5 S at 2.46 to 2.71 Å, where Bi had 5 S at 2.61 to 2.96 Å, and lies 0.4 Å off the site. At a charge of +1, it has 4 S at 2.47 to 2.53 Å, where Bi had 5 S at 2.61 to 2.96 Å, and lies 0.9 Å off the site, and one S atom has moved 1.4 Å towards the defect's site.", "Places off the site weren't searched at a charge of −1, and so small an ion may lie lower at one. This Mg has no valence electron left to give once the defect's charge is −1, so at +1 the further holes are on the host's atoms, some of which may have formed a new bond. Only the nearest neighbours are listed, so longer bonds may be left out.", "The remaining notes are on the crystal's structure and ground state.", "Only estimates put some other structures of this formula higher, so one may still be lower. They rest partly on a stored DFT result in ABINIT's r²SCAN, shifted by a fit to the scale of our DFT code's r²SCAN+rVV10, and partly on a structure that a learned potential relaxed, and DFT didn't."]}, "run_times": {"this_property": ["Our DFT code, r²SCAN single point, 2 runs (20 atoms): 8 s (20 k-points) and 15 s (90 k-points) on 4 vCPUs (AMD EPYC).", "Our DFT code, r²SCAN single point with band energies, 3 runs (20 atoms, 20 k-points): from 5 s (bands at 22 k-points) to 7 s (bands at 44 k-points) on 16 vCPUs (AMD EPYC), summing to 19 s.", "Our DFT code, r²SCAN single point with band energies, 3 runs (20 atoms): from 9 s (20 k-points, bands at 10 k-points) to 18 s (48 k-points, bands at 4 k-points) on 4 vCPUs (AMD EPYC), summing to 36 s.", "Our DFT code, HSE06 single point with band energies (20 atoms, 24 k-points, bands at 5 k-points): 73 s on 32 vCPUs (AMD EPYC).", "Our DFT code, r²SCAN DFPT Γ-point phonons, permittivity and Born charges with their ground state (20 atoms, 32 k-points, 108-point k-mesh for the density and further k-points of its own for the field's response): 1.8 min on 16 vCPUs (AMD EPYC).", "pydefect, finite-size charge corrections, 13 runs: 2 to 3 s each on 4 vCPUs, summing to 31 s.", "Its runs, timed or not, include those on the perfect crystal, and the semilocal search for the defect's structures."]}}